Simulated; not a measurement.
{"formula": "Mg2Cd2TeSe3", "space_group": "C2", "property": "point defect", "of": {"defect": "Al on Mg's site"}, "method": {"name": "r²SCAN+rVV10 supercell at one k-point, searched from several starting structures in PBEsol, corrected for its size, and set against HSE06's band edges", "program": "VASP 6.6.1, with our DFT code for the band edges and the permittivity, and pydefect 0.10.1 for the correction", "known_error": "Twenty donors' levels were 0.15 eV from measured ones on average, but the seven deeper than 0.1 eV were 0.4 off and the worst 1.4; formation energies were 0.5 eV off for Schottky and Frenkel pairs, nearly all in halides, and a like calculation of neutral oxygen vacancies was 0.8 eV off."}, "notes": ["Charges from +1 to −1 were calculated, in a supercell of 48 atoms whose images lie 11.5 Å apart. There, at one mean-value k-point, away from Γ, VASP relaxed nine defect structures with PBEsol, and then, with r²SCAN+rVV10, the best at each charge that the defect held. A relaxation stops, often at its first step in the second functional, once it is predicted to gain under 4 meV more in the first or 8 meV in the second, and that gain is counted. One that runs out of steps may have up to 50 meV left. The size correction (after Kumagai and Oba) uses a static permittivity of 8.2 to 8.3 by axis.", "Only the nearest neighbours are listed, so longer bonds may be left out.", "The remaining notes are on the crystal's structure and ground state.", "The gap in r²SCAN+rVV10 is typically 20 to 30% too narrow, by our tests.", "With spin–orbit coupling a gap in r²SCAN+rVV10 is usually too narrow, so it needn't be nearer the real one than the gap without."], "caution": "Some of these results are doubtful; see the notes after them.", "values": {"host_band_gap_eV": 2.38, "stable_charges": [1, 0], "transition_levels": [{"charges": "+1/0", "above_valence_band_eV": 2.35, "below_conduction_band_eV": 0.04, "kind": "shallow donor"}], "formation_energy_with_fermi_level_at_valence_band_top_eV": {"+1": -1.57, "0": 0.78, "-1": 3.94}, "formation_energy_with_fermi_level_in_mid_gap_eV": -0.37, "growth_for_these_energies": {"favours_the_defect": "most", "chemical_potentials_from_elements_at_0_K_eV": {"Al": -0.44, "Mg": -1.49}, "in_equilibrium_with": ["the phases into which the crystal would decompose, in its place", "elemental Cd", "solid CdSe from the Materials Project", "solid MgSe from the Materials Project", "solid CdAl₂Se₄ from the Materials Project"]}}, "structure": {"cell": {"a": 13.672, "b": 6.128, "c": 6.129, "beta": 116.44}, "sites": [["Mg", "4c", 0.132, 0, 0.3975], ["Cd", "4c", 0.128, 0.4753, 0.8691], ["Te", "2a", 0, 0.7496, 0], ["Se", "2b", 0, 0.2245, 0.5], ["Se", "4c", 0.25, 0.2359, 0.2595]], "relaxed_in": "r²SCAN+rVV10", "starting_structure": "a calculated one from the Open Quantum Materials Database"}, "ground_state": {"method": "r²SCAN+rVV10", "program": "our DFT code", "energy_above_hull_meV_per_atom": 49, "magnetic_order": "none"}, "notes_on_the_results": {"notes": ["Aligned by the mean electrostatic potential, HSE06's valence-band top lies 0.28 eV below r²SCAN+rVV10's, and its conduction-band bottom 0.14 eV above r²SCAN+rVV10's, whose gap is 1.96 eV with the supercell's settings. These values leave out spin–orbit coupling, which narrows the ground state's gap by 0.15 eV. Unless it is said below, a deep level stays put while those edges move, so its depth changes by that edge's shift.", "The level (+1/0) is shallow: no deeper state of its electron was found by a search that began in PBEsol, and a hydrogen-like model with a calculated band mass of 0.18 free-electron masses binds it by roughly 0.036 eV. No negative state was found to be stable in the gap (though the crossing (+1/−1) lies only 0.37 eV inside the conduction band).", "At a charge of +1, it has 3 Se at 2.42 Å and 1 Te at 2.62 Å, where Mg had 3 Se at 2.57 Å and 1 Te at 2.76 Å.", "At a charge of −1 it or the atoms near it can rearrange, but the best such structure that was found misses being stable by 0.77 eV where it comes nearest: it has 2 Se at 2.36 to 2.49 Å, 1 Cd at 2.61 Å and 1 Te at 2.70 Å, where Mg had 3 Se at 2.57 Å and 1 Te at 2.76 Å (of which 1 Se is now 3.87 Å away), and lies 1.4 Å off the site, and one Se atom has moved 1.0 Å off its site.", "These energies put the crystal 49 meV per atom above its competing phases of other formulas, so it is taken as level with them, which narrows the chemical potentials' range or fixes them.", "At a charge of −1 the extra electrons spread widely from each of the search's usual starting structures that settled in PBEsol, whose conduction band lies too low. So three distorted starting structures were relaxed again at a k-point where that band lies 0.69 eV higher. The lowest structure that kept those electrons localised was relaxed in r²SCAN+rVV10 at the usual k-point, and kept them there too.", "With the Fermi level less than 1.57 eV above the valence-band top its energy is below zero, so it would form until it had pushed the Fermi level back."]}, "run_times": {"this_property": ["Our DFT code, r²SCAN single point, 2 runs (8 atoms): 8 s (36 k-points) and 30 s (200 k-points) on 4 vCPUs.", "Our DFT code, r²SCAN single point with band energies (8 atoms, 36 k-points, bands at 106 k-points): 9 s on 16 vCPUs (AMD EPYC).", "Our DFT code, r²SCAN single point with band energies, 2 runs (8 atoms): 8 s (75 k-points, bands at 4 k-points) and 13 s (36 k-points, bands at 5 k-points) on 4 vCPUs.", "Our DFT code, HSE06 single point (8 atoms, 48 k-points): 44 s on 16 vCPUs (AMD EPYC).", "Our DFT code, r²SCAN DFPT Γ-point phonons, permittivity and Born charges with their ground state (8 atoms, 72 k-points, 7×7×7 k-mesh for the density and further k-points of its own for the field's response): 2.6 min on 16 vCPUs (AMD EPYC).", "pydefect, finite-size charge corrections, 9 runs: 2 to 3 s each on 4 vCPUs (AMD EPYC), summing to 24 s.", "Its runs, timed or not, include those on the perfect crystal, and any on an element, but not those behind its hull of competing phases."]}}